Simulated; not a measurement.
{"material": "PbZrO₃/LaScO₃ on LaScO₃(001)", "family": "junctions of perovskite oxides", "design": {"substrate": "LaScO3", "face": "001", "first": "PbZrO3", "second": "LaScO3"}, "junction": "PbZrO₃/LaScO₃ on LaScO₃(001)", "structure": "perovskite", "substrate": "LaScO₃", "face": "(001)", "method": {"program": "dft", "version": "0.2.0 for most permittivities and relaxations of superlattices", "settings": "PAW at 520 eV. Each layer is relaxed in r²SCAN as a strained bulk crystal. Its band edges are those of a dielectric-dependent hybrid, which is PBE0 with its share of exact exchange set once to the inverse of the layer's electronic permittivity in r²SCAN. r²SCAN adds the shifts from a finer k-mesh and from spin–orbit coupling. The potentials at the atoms of an r²SCAN superlattice line up the two layers, whose middles are held while the interfaces relax, and the barriers are the mean of its two interfaces'."}, "check_against_measurements": {"summary": "The barrier for holes was compared with five measured junctions (Schafranek et al., 2011; Treske et al., 2015; Baniecki et al., 2017; Kim et al., 2019; Hoffmann et al., 2026), which are too few for a verdict. Two of the five are photoemission values that their authors think 0.3 and 0.4 eV too small, and two more junctions were left out since laboratories disagree. Its mean error was 0.58 eV in a value, more than the measured values' mean size of 0.34 eV, and 0.43 eV in a change between two junctions, which beats predicting no change (0.73 eV) only through one of the five. Two barriers calculated as 1.1 eV were measured as 0.16 and 0.30 eV, and one calculated as −0.54 eV as 0.15 eV. HSE06, which hadn't been chosen beforehand, did better on the same five, with 0.37 eV in a value and 0.16 eV in a change. The barrier for electrons did worse than predicting no change, with a mean error of 1.2 eV on six junctions, whose values were derived from valence offsets and gaps, or from tunnelling fits that their authors call underestimates (Kim et al., 2017 and 2019; Cho et al., 2021). Alloys and the gaps are unchecked.", "properties": {"barrier for holes": {"bar": "missed, with too few cases, an error in a change of 0.43 eV, against a bar of 0.35 and 0.73 for predicting no change, and an error in a value of 0.58 eV, against a bar of 0.17", "least_change_taken_as_resolved": "0.75 eV"}}, "failed": {"barrier for electrons": "an error in a change of 0.83 eV, against a bar of 0.13 and 0.27 for predicting no change"}}, "warnings": "An alloy is one small ordered cell, the interfaces are undoped, and the atoms don't vibrate. Whether a layer could be grown, or would relax its strain, separate or take another structure, is untested. Each bulk layer keeps a centre of inversion, so a ferroelectric is calculated unpolarised. The superlattice's free planes can polarise. In five junctions with a titanate, barring their moves in the plane changed the r²SCAN line-up by up to 0.05 eV. Relaxed in the DFT code's r²SCAN, eleven alloys' lattice constants lay from 0.1% below to 0.8% above the interpolated ones, so an alloy's strains can be out by that much. Two B cations in equal amounts are in rock-salt order, whose gap may be far from a random alloy's. The layers share an AO plane at one interface and a BO₂ plane at the other, and the barriers are the mean of the two. Those planes leave no charge even where the cations' valences differ, so any electron gas is left out.", "definitions": "The barrier for electrons is the second layer's conduction edge less the first's, and that for holes is the first's valence edge less the second's. Of the four methods, the last is the result, and the only one that the check against measurements speaks of. The substrate only sets the lattice in the plane. Strain is positive under tension, against a lattice that in an alloy is interpolated linearly between calculated ones.", "barriers_from_the_first_layer_into_the_second_eV": {"r²SCAN": {"electrons": 0.932, "holes": 0.421}, "HSE06": {"electrons": 1.445, "holes": 0.682}, "dielectric-dependent hybrid": {"electrons": 1.534, "holes": 0.864}, "that hybrid with spin–orbit coupling": {"electrons": 1.908, "holes": 0.848}}, "calculated_alignment": "straddling (type I)", "layers": [{"material": "PbZrO₃", "is_an_ordered_model_of_an_alloy": false, "strains_along_the_cell_vectors_in_the_plane_percent": [-1.93, -1.93], "principal_strains_in_the_plane_percent": [-1.93, -1.93], "strain_along_the_growth_percent": 1.83, "mean_bonds_A": {"Zr–O": 2.097}, "mean_B_O_B_angles_degrees": {"in the plane": 154.5, "across the plane": 160.9}, "electronic_permittivity_r2scan": 5.95, "share_of_exact_exchange": 0.168, "orbitals_of_the_edges_r2scan": {"valence": {"O 2p": 0.756, "Pb 6s": 0.235}, "conduction": {"O 2s": 0.145, "O 2p": 0.088, "Zr 4s": 0.011, "Zr 5s": 0.011, "Zr 4d": 0.055, "Pb 6p": 0.687}}, "gap_eV": {"r²SCAN": 3.085, "HSE06": 3.649, "dielectric-dependent hybrid": 3.774, "that hybrid with spin–orbit coupling": 3.413}, "structure_before_relaxing_A": {"symbols": ["O", "O", "O", "O", "O", "O", "O", "O", "O", "O", "O", "O", "Zr", "Zr", "Zr", "Zr", "Pb", "Pb", "Pb", "Pb"], "cell": [[5.733, 0.0, 0.0], [0.0, 5.733, 0.0], [0.0, 0.0, 8.364386]], "positions": [[1.289925, 1.576575, -0.209122], [4.156425, 1.289925, 0.209122], [1.576575, 4.443075, -0.209122], [4.443075, 4.156425, 0.209122], [0.286633, 0.0, 2.091096], [2.579867, 2.8665, 2.091096], [1.289925, 1.576575, 4.391315], [4.156425, 1.289925, 3.973071], [1.576575, 4.443075, 4.391315], [4.443075, 4.156425, 3.973071], [-0.286633, 0.0, 6.273289], [3.153133, 2.8665, 6.273289], [0.0, 0.0, 0.0], [2.8665, 2.8665, 0.0], [0.0, 0.0, 4.182193], [2.8665, 2.8665, 4.182193], [2.8665, 0.0, 2.091096], [0.0, 2.8665, 2.091096], [2.8665, 0.0, 6.273289], [0.0, 2.8665, 6.273289]]}, "structure_after_relaxing_A": {"symbols": ["O", "O", "O", "O", "O", "O", "O", "O", "O", "O", "O", "O", "Zr", "Zr", "Zr", "Zr", "Pb", "Pb", "Pb", "Pb"], "cell": [[5.733, 0.0, 0.0], [0.0, 5.733, 0.0], [0.0, 0.0, 8.418303]], "positions": [[1.157664, 1.707053, 8.172831], [4.024164, 1.159447, 0.245472], [1.708836, 4.573553, 8.172831], [4.575336, 4.025947, 0.245472], [0.350532, 0.051173, 2.104576], [2.515968, 2.917673, 2.104576], [1.157664, 1.707053, 4.454623], [4.024164, 1.159447, 3.96368], [1.708836, 4.573553, 4.454623], [4.575336, 4.025947, 3.96368], [5.382468, -0.051173, 6.313727], [3.217032, 2.815327, 6.313727], [0.0, 0.0, -0.0], [2.8665, 2.8665, -0.0], [0.0, 0.0, 4.209152], [2.8665, 2.8665, 4.209152], [2.854294, -0.10196, 2.104576], [0.012206, 2.76454, 2.104576], [2.878706, 0.10196, 6.313727], [-0.012206, 2.96846, 6.313727]]}}, {"material": "LaScO₃", "is_an_ordered_model_of_an_alloy": false, "strains_along_the_cell_vectors_in_the_plane_percent": [0.0, 0.0], "principal_strains_in_the_plane_percent": [0.0, 0.0], "strain_along_the_growth_percent": -0.12, "mean_bonds_A": {"Sc–O": 2.104}, "mean_B_O_B_angles_degrees": {"in the plane": 149.3, "across the plane": 147.5}, "electronic_permittivity_r2scan": 4.64, "share_of_exact_exchange": 0.216, "orbitals_of_the_edges_r2scan": {"valence": {"O 2p": 0.96, "La 5p": 0.011, "La 5d": 0.019, "La 4f": 0.006}, "conduction": {"O 2p": 0.022, "Sc 3d": 0.63, "La 5d": 0.099, "La 4f": 0.249}}, "gap_eV": {"r²SCAN": 4.437, "HSE06": 5.776, "dielectric-dependent hybrid": 6.172, "that hybrid with spin–orbit coupling": 6.168}, "structure_before_relaxing_A": {"symbols": ["O", "O", "O", "O", "O", "O", "O", "O", "O", "O", "O", "O", "Sc", "Sc", "Sc", "Sc", "La", "La", "La", "La"], "cell": [[5.733, 0.0, 0.0], [0.0, 5.733, 0.0], [0.0, 0.0, 8.107]], "positions": [[1.289925, 1.576575, -0.202692], [4.156425, 1.289925, 0.202692], [1.576575, 4.443075, -0.202692], [4.443075, 4.156425, 0.202692], [0.286626, 0.0, 2.02675], [2.579874, 2.8665, 2.02675], [1.289925, 1.576575, 4.256192], [4.156425, 1.289925, 3.850808], [1.576575, 4.443075, 4.256192], [4.443075, 4.156425, 3.850808], [-0.286626, 0.0, 6.08025], [3.153126, 2.8665, 6.08025], [0.0, 0.0, 0.0], [2.8665, 2.8665, 0.0], [0.0, 0.0, 4.0535], [2.8665, 2.8665, 4.0535], [2.8665, 0.0, 2.02675], [0.0, 2.8665, 2.02675], [2.8665, 0.0, 6.08025], [0.0, 2.8665, 6.08025]]}, "structure_after_relaxing_A": {"symbols": ["O", "O", "O", "O", "O", "O", "O", "O", "O", "O", "O", "O", "Sc", "Sc", "Sc", "Sc", "La", "La", "La", "La"], "cell": [[5.733, 0.0, 0.0], [0.0, 5.733, 0.0], [0.0, 0.0, 8.097501]], "positions": [[1.182107, 1.69116, 7.6738], [4.048607, 1.17534, 0.423701], [1.684393, 4.55766, 7.6738], [4.550893, 4.04184, 0.423701], [0.56364, 0.175148, 2.024375], [2.30286, 3.041648, 2.024375], [1.182107, 1.69116, 4.472452], [4.048607, 1.17534, 3.625049], [1.684393, 4.55766, 4.472452], [4.550893, 4.04184, 3.625049], [5.16936, -0.175148, 6.073126], [3.43014, 2.691352, 6.073126], [0.0, 0.0, -0.0], [2.8665, 2.8665, -0.0], [0.0, 0.0, 4.048751], [2.8665, 2.8665, 4.048751], [2.921745, -0.229547, 2.024375], [-0.055245, 2.636953, 2.024375], [2.811255, 0.229547, 6.073126], [0.055245, 3.096047, 6.073126]]}}], "superlattice": {"thicknesses_A": {"LaScO₃": 22.3, "PbZrO₃": 27.4}, "atoms_held": [1, 3, 6, 8, 11, 14, 17, 20, 23, 26, 29, 31, 34, 36, 39, 42, 45, 48, 51, 53, 56, 59, 63, 66, 70, 73, 76, 79, 82, 85, 89, 92, 95, 98, 102, 105, 108, 111, 115, 118], "structure_before_relaxing_A": {"symbols": ["O", "O", "O", "O", "O", "O", "O", "O", "O", "O", "O", "O", "O", "O", "O", "O", "O", "O", "O", "O", "O", "O", "O", "O", "O", "O", "O", "O", "O", "O", "O", "O", "O", "Sc", "Sc", "Sc", "Sc", "Sc", "Sc", "Sc", "Sc", "Sc", "Sc", "Sc", "La", "La", "La", "La", "La", "La", "La", "La", "La", "La", "La", "O", "O", "O", "O", "O", "O", "O", "O", "O", "O", "O", "O", "O", "O", "O", "O", "O", "O", "O", "O", "O", "O", "O", "O", "O", "O", "O", "O", "O", "O", "O", "O", "O", "O", "O", "O", "O", "O", "O", "Zr", "Zr", "Zr", "Zr", "Zr", "Zr", "Zr", "Zr", "Zr", "Zr", "Zr", "Zr", "Zr", "Pb", "Pb", "Pb", "Pb", "Pb", "Pb", "Pb", "Pb", "Pb", "Pb", "Pb", "Pb", "Pb"], "cell": [[5.733, 0.0, 0.0], [0.0, 5.733, 0.0], [0.0, 0.0, 49.627612]], "positions": [[1.182107, 1.69116, 49.203911], [1.182107, 1.69116, 7.6738], [1.182107, 1.69116, 15.771301], [4.048607, 1.17534, 8.521202], [4.048607, 1.17534, 16.618703], [1.684393, 4.55766, 49.203911], [1.684393, 4.55766, 7.6738], [1.684393, 4.55766, 15.771301], [4.550893, 4.04184, 8.521202], [4.550893, 4.04184, 16.618703], [0.56364, 0.175148, 2.024375], [0.56364, 0.175148, 10.121876], [0.56364, 0.175148, 18.219377], [2.30286, 3.041648, 2.024375], [2.30286, 3.041648, 10.121876], [2.30286, 3.041648, 18.219377], [1.182107, 1.69116, 4.472452], [1.182107, 1.69116, 12.569953], [1.182107, 1.69116, 20.667454], [4.048607, 1.17534, 3.625049], [4.048607, 1.17534, 11.72255], [4.048607, 1.17534, 19.820051], [1.684393, 4.55766, 4.472452], [1.684393, 4.55766, 12.569953], [1.684393, 4.55766, 20.667454], [4.550893, 4.04184, 3.625049], [4.550893, 4.04184, 11.72255], [4.550893, 4.04184, 19.820051], [5.16936, 5.557852, 6.073126], [5.16936, 5.557852, 14.170627], [3.43014, 2.691352, 6.073126], [3.43014, 2.691352, 14.170627], [3.43014, 2.691352, 22.268128], [-0.0, -0.0, -0.0], [-0.0, -0.0, 8.097501], [-0.0, -0.0, 16.195002], [2.8665, 2.8665, 8.097501], [2.8665, 2.8665, 16.195002], [-0.0, -0.0, 4.048751], [-0.0, -0.0, 12.146252], [-0.0, -0.0, 20.243753], [2.8665, 2.8665, 4.048751], [2.8665, 2.8665, 12.146252], [2.8665, 2.8665, 20.243753], [2.921745, 5.503453, 2.024375], [2.921745, 5.503453, 10.121876], [2.921745, 5.503453, 18.219377], [5.677755, 2.636953, 2.024375], [5.677755, 2.636953, 10.121876], [5.677755, 2.636953, 18.219377], [2.811255, 0.229547, 6.073126], [2.811255, 0.229547, 14.170627], [0.055245, 3.096047, 6.073126], [0.055245, 3.096047, 14.170627], [0.055245, 3.096047, 22.268128], [1.157664, 1.707053, 24.127231], [1.157664, 1.707053, 32.545534], [1.157664, 1.707053, 40.963837], [4.024164, 1.159447, 24.618175], [4.024164, 1.159447, 33.036478], [4.024164, 1.159447, 41.454781], [4.024164, 1.159447, 0.245472], [1.708836, 4.573553, 24.127231], [1.708836, 4.573553, 32.545534], [1.708836, 4.573553, 40.963837], [4.575336, 4.025947, 24.618175], [4.575336, 4.025947, 33.036478], [4.575336, 4.025947, 41.454781], [4.575336, 4.025947, 0.245472], [0.350532, 0.051173, 26.477279], [0.350532, 0.051173, 34.895582], [0.350532, 0.051173, 43.313885], [2.515968, 2.917673, 26.477279], [2.515968, 2.917673, 34.895582], [2.515968, 2.917673, 43.313885], [1.157664, 1.707053, 28.827326], [1.157664, 1.707053, 37.245629], [1.157664, 1.707053, 45.663932], [4.024164, 1.159447, 28.336383], [4.024164, 1.159447, 36.754686], [4.024164, 1.159447, 45.172989], [1.708836, 4.573553, 28.827326], [1.708836, 4.573553, 37.245629], [1.708836, 4.573553, 45.663932], [4.575336, 4.025947, 28.336383], [4.575336, 4.025947, 36.754686], [4.575336, 4.025947, 45.172989], [5.382468, 5.681827, 22.268127], [5.382468, 5.681827, 30.68643], [5.382468, 5.681827, 39.104733], [5.382468, 5.681827, 47.523036], [3.217032, 2.815327, 30.68643], [3.217032, 2.815327, 39.104733], [3.217032, 2.815327, 47.523036], [-0.0, -0.0, 24.372703], [-0.0, -0.0, 32.791006], [-0.0, -0.0, 41.209309], [2.8665, 2.8665, 24.372703], [2.8665, 2.8665, 32.791006], [2.8665, 2.8665, 41.209309], [2.8665, 2.8665, -0.0], [-0.0, -0.0, 28.581855], [-0.0, -0.0, 37.000158], [-0.0, -0.0, 45.418461], [2.8665, 2.8665, 28.581855], [2.8665, 2.8665, 37.000158], [2.8665, 2.8665, 45.418461], [2.854294, 5.63104, 26.477279], [2.854294, 5.63104, 34.895582], [2.854294, 5.63104, 43.313885], [0.012206, 2.76454, 26.477279], [0.012206, 2.76454, 34.895582], [0.012206, 2.76454, 43.313885], [2.878706, 0.10196, 22.268127], [2.878706, 0.10196, 30.68643], [2.878706, 0.10196, 39.104733], [2.878706, 0.10196, 47.523036], [5.720794, 2.96846, 30.68643], [5.720794, 2.96846, 39.104733], [5.720794, 2.96846, 47.523036]]}, "structure_after_relaxing_A": {"symbols": ["O", "O", "O", "O", "O", "O", "O", "O", "O", "O", "O", "O", "O", "O", "O", "O", "O", "O", "O", "O", "O", "O", "O", "O", "O", "O", "O", "O", "O", "O", "O", "O", "O", "Sc", "Sc", "Sc", "Sc", "Sc", "Sc", "Sc", "Sc", "Sc", "Sc", "Sc", "La", "La", "La", "La", "La", "La", "La", "La", "La", "La", "La", "O", "O", "O", "O", "O", "O", "O", "O", "O", "O", "O", "O", "O", "O", "O", "O", "O", "O", "O", "O", "O", "O", "O", "O", "O", "O", "O", "O", "O", "O", "O", "O", "O", "O", "O", "O", "O", "O", "O", "Zr", "Zr", "Zr", "Zr", "Zr", "Zr", "Zr", "Zr", "Zr", "Zr", "Zr", "Zr", "Zr", "Pb", "Pb", "Pb", "Pb", "Pb", "Pb", "Pb", "Pb", "Pb", "Pb", "Pb", "Pb", "Pb"], "cell": [[5.733, 0.0, 0.0], [0.0, 5.733, 0.0], [0.0, 0.0, 49.627612]], "positions": [[1.135338, 1.75481, 49.438133], [1.182107, 1.69116, 7.6738], [1.178646, 1.693117, 15.769891], [4.048607, 1.17534, 8.521202], [4.040039, 1.167488, 16.612205], [1.764733, 4.631228, 49.431793], [1.684393, 4.55766, 7.6738], [1.68492, 4.558876, 15.774502], [4.550893, 4.04184, 8.521202], [4.549495, 4.042835, 16.623342], [0.532123, 0.15893, 2.041183], [0.56364, 0.175148, 10.121876], [0.554192, 0.170781, 18.217352], [2.343459, 3.01709, 2.030388], [2.30286, 3.041648, 10.121876], [2.319517, 3.034272, 18.217118], [1.180324, 1.697944, 4.46436], [1.182107, 1.69116, 12.569953], [1.093552, 1.761276, 20.583395], [4.049868, 1.180064, 3.646271], [4.048607, 1.17534, 11.72255], [4.052002, 1.194632, 19.798451], [1.693986, 4.563453, 4.461187], [1.684393, 4.55766, 12.569953], [1.634335, 4.517739, 20.590506], [4.552273, 4.039507, 3.650442], [4.550893, 4.04184, 11.72255], [4.535234, 4.049101, 19.872713], [5.171054, 5.556215, 6.07965], [5.16936, 5.557852, 14.170627], [3.429569, 2.691061, 6.080425], [3.43014, 2.691352, 14.170627], [3.370946, 2.849403, 22.324035], [0.020641, -0.043946, -0.013685], [0.0, 0.0, 8.097501], [-0.004734, 0.003338, 16.195659], [2.8665, 2.8665, 8.097501], [2.868665, 2.862202, 16.195861], [-0.006269, -0.003488, 4.054859], [0.0, 0.0, 12.146252], [-0.002128, 0.017216, 20.233716], [2.879247, 2.868239, 4.070437], [2.8665, 2.8665, 12.146252], [2.846612, 2.832067, 20.2432], [2.901139, 5.514053, 2.042603], [2.921745, 5.503453, 10.121876], [2.914076, 5.491906, 18.21905], [5.689623, 2.625407, 2.043012], [5.677755, 2.636953, 10.121876], [5.682235, 2.648744, 18.23689], [2.814133, 0.227399, 6.078726], [2.811255, 0.229547, 14.170627], [0.055732, 3.095124, 6.077089], [0.055245, 3.096047, 14.170627], [0.0352, 3.109879, 22.212462], [1.133515, 1.723025, 24.000226], [1.157664, 1.707053, 32.545534], [1.150678, 1.717085, 40.959434], [4.023242, 1.171755, 24.703667], [4.024164, 1.159447, 33.036478], [4.031019, 1.172219, 41.452109], [4.104436, 1.264978, 0.460038], [1.599116, 4.478398, 23.994607], [1.708836, 4.573553, 32.545534], [1.714091, 4.584413, 40.959641], [4.570347, 4.024149, 24.624307], [4.575336, 4.025947, 33.036478], [4.56586, 4.036893, 41.445872], [4.489401, 4.112322, 0.470493], [0.370902, -0.023881, 26.477771], [0.350532, 0.051173, 34.895582], [0.363121, 0.093314, 43.306093], [2.505149, 2.928869, 26.47684], [2.515968, 2.917673, 34.895582], [2.49926, 2.948502, 43.300792], [1.164285, 1.700599, 28.834085], [1.157664, 1.707053, 37.245629], [1.156356, 1.725584, 45.617027], [4.020584, 1.156558, 28.326943], [4.024164, 1.159447, 36.754686], [4.072196, 1.21879, 45.130025], [1.704282, 4.569418, 28.845634], [1.708836, 4.573553, 37.245629], [1.720867, 4.597366, 45.62939], [4.569387, 4.032625, 28.32343], [4.575336, 4.025947, 36.754686], [4.528078, 4.078527, 45.139773], [5.314522, 5.580363, 22.325997], [5.37929, 5.667981, 30.684453], [5.382468, 5.681827, 39.104733], [5.442374, 5.90569, 47.50958], [3.224226, 2.817102, 30.685005], [3.217032, 2.815327, 39.104733], [3.14896, 2.982647, 47.512192], [-0.019378, 0.043759, 24.369839], [0.0, 0.0, 32.791006], [-0.001477, -0.006374, 41.210041], [2.876481, 2.864287, 24.353691], [2.8665, 2.8665, 32.791006], [2.865886, 2.864174, 41.200914], [2.856423, 2.837186, -0.040358], [0.009606, 0.014246, 28.577276], [0.0, 0.0, 37.000158], [-0.013755, -0.039824, 45.423118], [2.856576, 2.870222, 28.575497], [2.8665, 2.8665, 37.000158], [2.871566, 2.839221, 45.384834], [2.882122, 5.648785, 26.518403], [2.854294, 5.63104, 34.895582], [2.847321, 5.591441, 43.305105], [-0.012661, 2.866491, 26.471549], [0.012206, 2.76454, 34.895582], [0.010839, 2.699229, 43.304481], [2.814738, 0.07108, 22.183491], [2.879556, 0.105638, 30.695594], [2.878706, 0.10196, 39.104733], [2.824848, -0.152554, 47.515868], [5.715909, 2.986852, 30.695821], [5.720794, 2.96846, 39.104733], [5.759122, 2.638674, 47.512551]]}}, "run_times": ["r²SCAN relaxation of a strained layer in the DFT code, 4 runs (20 atoms): 43 to 60 s each on 16 vCPUs (AMD EPYC, Intel Xeon).", "r²SCAN bands and permittivity of a strained layer in the DFT code, 2 runs (20 atoms): 61 to 334 s each on 16 vCPUs (AMD EPYC, Intel Xeon).", "r²SCAN, HSE06, dielectric-dependent hybrid and spin–orbit levels of a strained layer in the DFT code, 2 runs (20 atoms): 133 to 215 s each on 16 vCPUs (AMD EPYC, Intel Xeon).", "r²SCAN relaxation of the superlattice (120 atoms): 626 s on 16 vCPUs (Intel Xeon)."]}